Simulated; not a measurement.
{"formula": "La2Pt4AgGe3", "space_group": "P-4m2", "property": "electric field gradients and quadrupole couplings", "method": {"name": "r²SCAN", "program": "dft", "known_error": "These runs use's own PAW data, which differ from the ground state's."}, "notes": ["The gradients are for atoms at rest. Vzz is the tensor's principal value of largest size. A coupling is the size of eQVzz/h, for the isotope's tabulated quadrupole moment Q (Stone, IAEA, INDC(NDS)-0833, 2021). A site's number counts its element's sites in the structure's order.", "Spin–orbit coupling is left out, which can move the gradients at and beside Pt. In our tests it moved some heavy elements' by next to nothing, and Bi's in Bi₂Se₃ by over half."], "caution": "Some of these results are doubtful; see the notes after them.", "structure": {"cell": {"a": 4.383, "c": 10.341}, "sites": [["La", "2g", 0, 0.5, 0.2535], ["Pt", "1a", 0, 0, 0], ["Pt", "1b", 0.5, 0.5, 0], ["Pt", "2g", 0, 0.5, 0.6418], ["Ag", "1c", 0.5, 0.5, 0.5], ["Ge", "1d", 0, 0, 0.5], ["Ge", "2g", 0, 0.5, 0.8759]], "relaxed_in": "r²SCAN", "starting_structure": "a calculated one from the Alexandria database"}, "values": {"sites": {"La": {"Vzz_1e21_V_per_m2": -3.71, "asymmetry": 0.87, "isotope": "139La", "quadrupole_coupling_size_MHz": 18.5, "highest_NQR_line_MHz": 3.63}, "Pt1": {"Vzz_1e21_V_per_m2": 3.38, "asymmetry": 0.0, "Vzz_axis": "along c"}, "Pt2": {"Vzz_1e21_V_per_m2": 1.41, "asymmetry": 0.0, "Vzz_axis": "along c"}, "Pt3": {"Vzz_1e21_V_per_m2": 19.4, "asymmetry": 0.45, "Vzz_axis": "at right angles to c"}, "Ag": {"Vzz_1e21_V_per_m2": 5.87, "asymmetry": 0.0}, "Ge1": {"Vzz_1e21_V_per_m2": -1.31, "asymmetry": 0.0, "isotope": "73Ge", "quadrupole_coupling_size_MHz": 6.23, "highest_NQR_line_MHz": 1.04}, "Ge2": {"Vzz_1e21_V_per_m2": -3.04, "asymmetry": 0.31, "isotope": "73Ge", "quadrupole_coupling_size_MHz": 14.4, "highest_NQR_line_MHz": 2.38}}}, "ground_state": {"method": "r²SCAN", "program": "dft", "energy_above_hull_meV_per_atom": 53, "magnetic_order": "none"}, "notes_on_the_results": {"notes": ["At Pt1, a coarser mesh of k-points changes the gradient by 12%.", "At Pt2, a coarser mesh of k-points changes the gradient by 24%.", "By Löwdin's projections in the DFT code, Pt1's d orbitals hold 9.01 electrons, and dxy + dx²−y² − (dxz + dyz)/2 − dz² is −0.03, with z along the axis of Vzz; Pt2's d orbitals hold 9.00 electrons, and dxy + dx²−y² − (dxz + dyz)/2 − dz² is +0.01, with z along the axis of Vzz; Pt3's d orbitals hold 9.03 electrons, and dxy + dx²−y² − (dxz + dyz)/2 − dz² is −0.08, with z along the axis of Vzz. These counts move charge from anions to cations, so they compare only between sites with like neighbours, and to about 0.03 electron. A positive imbalance makes Vzz more positive, but uneven p orbitals, which aren't counted, often outweigh it.", "The gradient at Pt1, Pt2 and Pt3 is what is left of large parts that cancel.", "At La, Ag, Ge1 and Ge2, a coarser mesh of k-points may change the gradient by up to a quarter, or by 0.04 × 10²¹ V/m² where it is small.", "We haven't compared a gradient at Pt1, Pt2 and Pt3 with measurement, so the known error doesn't cover it.", "Where the asymmetry is near 1, Vzz's sign and axis say little."]}, "run_times": {"this_property": ["r²SCAN single point with electric field gradients (10 atoms, 1,960 k-points): 2.9 min on 4 vCPUs (Intel Xeon).", "r²SCAN single point with electric field gradients on a coarser k-mesh as a check (10 atoms, 968 k-points): 60 s on 4 vCPUs (Intel Xeon).", "r²SCAN single point (10 atoms, 432 k-points): 47 s on 4 vCPUs (AMD EPYC).", "Together these used 19 vCPU-minutes."]}}